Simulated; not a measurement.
{"series": "on α-cristobalite SiO₂(101) with 4.9 single silanols per nm²: first GaL₃ binds at O–H and loses L as HL; and in this step H₂ replaces the grafted group's L with H, releasing HL", "what_changes": "the ligand L", "about": "These values are gathered from the members' own records, and the series may have further members that aren't given here. A pair of members is compared in the methods that have both. The methods disagree on it if two put it in opposite orders, each by more than any stated margin, and it's otherwise too close to tell if one is within that margin. Signs are counted likewise. A percentage is null where the mean size is within the margin. Agreement between methods doesn't show that they're right.", "quantities": [{"quantity": "the barrier from the lowest earlier minimum on the surface to the saddle, in eV", "methods_and_checks": ["Plane-wave PAW DFT on slabs in VASP 6.6.1, with no zero-point terms. A learned potential proposed the structures, r²SCAN+rVV10 converged them, and any other method is a single point on those. This sort of step missed our check against measurements. Against 4 measured apparent activation energies, of silanes with silica's OH and of water with Al–CH₃, with zero-point terms added, r²SCAN+rVV10 was off by 0.27 eV on average (31% of their mean size), and too low in 2. On the same structures the error was 0.26 eV (30%) in HSE06-D3(BJ), 0.28 eV (33%) in rev-vdW-DF2, 0.48 eV (56%) in RPBE. Of 5 differences over 0.3 eV between those cases, r²SCAN+rVV10 had the right sign in 3, and was off by 0.45 eV (55%) on average. One reference was measured in supercritical CO₂, and one is our slope through two measured rates. No barrier of a metal precursor, or on a nitride, was checked. As a rough test of energies, one molecule's ligand exchanges in r²SCAN+rVV10 released this share of a whole cycle's measured heat, which includes the film's condensation: 72% for Al₂O₃. These checks, and any counts of repeated searches, are from calculations in our DFT code, another code. On our DFT code's structures for 81 cases, VASP's barriers and energies differed from that code's by a mean 0.016 eV in r²SCAN+rVV10 (1.4% of their mean size), by 0.009 eV or less in HSE06-D3(BJ) and RPBE (under 1%), and by 0.031 eV in rev-vdW-DF2 (3%). In the 38 quickest of 64 cases that were repeated whole, r²SCAN+rVV10's values differed by a median 0.013 eV (1%). But three of those searches ended with another path or site, and had values up to fourfold, or 1.5 eV, apart. RPBE has no dispersion term, so can put a state that dispersion binds, as it does a large adsorbed molecule, far too high. The methods' agreement is therefore also counted without it. A value “on a cluster” is a hybrid's on the slab, corrected to the named method on a cluster that is cut from it, and so isn't independent of that hybrid's."], "members": [{"member": "Et", "r²SCAN+rVV10": 1.83, "CCSD(T) on a cluster": 2.03, "HSE06-D3(BJ)": 1.8, "rev-vdW-DF2": 1.84, "RPBE": 1.61, "ωB97M-V on a cluster": 2.02}, {"member": "Me", "note": "Its own record lists a doubt.", "r²SCAN+rVV10": 1.88, "CCSD(T) on a cluster": 2.1, "HSE06-D3(BJ)": 1.84, "rev-vdW-DF2": 1.86, "RPBE": 1.7, "ωB97M-V on a cluster": 2.07}], "agreement": {"margin": 0.03, "all methods but CCSD(T) on a cluster and RPBE and ωB97M-V on a cluster": {"on_each_member's_sign": {"agree": 2, "disagree": 0}, "on_each_pair's_order": {"agree": 0, "disagree": 0, "too_close_to_tell": 1}}, "all methods": {"on_each_member's_sign": {"agree": 2, "disagree": 0}, "on_each_pair's_order": {"agree": 0, "disagree": 0, "too_close_to_tell": 1}}, "HSE06-D3(BJ) against r²SCAN+rVV10": {"on_each_member's_sign": {"agree": 2, "disagree": 0}, "on_each_pair's_order": {"agree": 1, "disagree": 0}, "mean_difference": -0.035, "mean_absolute_difference_as_percent_of_the_mean_size": 1.9, "mean_absolute_difference_in_changes_between_members_as_percent_of_their_mean_size": 20.0}, "rev-vdW-DF2 against r²SCAN+rVV10": {"on_each_member's_sign": {"agree": 2, "disagree": 0}, "on_each_pair's_order": {"agree": 0, "disagree": 0, "too_close_to_tell": 1}, "mean_difference": -0.005, "mean_absolute_difference_as_percent_of_the_mean_size": 0.8, "mean_absolute_difference_in_changes_between_members_as_percent_of_their_mean_size": 60.0}, "CCSD(T) on a cluster against r²SCAN+rVV10": {"on_each_member's_sign": {"agree": 2, "disagree": 0}, "on_each_pair's_order": {"agree": 1, "disagree": 0}, "mean_difference": 0.21, "mean_absolute_difference_as_percent_of_the_mean_size": 11.3, "mean_absolute_difference_in_changes_between_members_as_percent_of_their_mean_size": 40.0}, "RPBE against r²SCAN+rVV10": {"on_each_member's_sign": {"agree": 2, "disagree": 0}, "on_each_pair's_order": {"agree": 1, "disagree": 0}, "mean_difference": -0.2, "mean_absolute_difference_as_percent_of_the_mean_size": 10.8, "mean_absolute_difference_in_changes_between_members_as_percent_of_their_mean_size": 80.0}, "ωB97M-V on a cluster against r²SCAN+rVV10": {"on_each_member's_sign": {"agree": 2, "disagree": 0}, "on_each_pair's_order": {"agree": 1, "disagree": 0}, "mean_difference": 0.19, "mean_absolute_difference_as_percent_of_the_mean_size": 10.2, "mean_absolute_difference_in_changes_between_members_as_percent_of_their_mean_size": 0.0}}}, {"quantity": "the largest rise on the whole way from the reactants to the products, any desorption included, in eV", "methods_and_checks": ["Plane-wave PAW DFT on slabs in VASP 6.6.1, with no zero-point terms. A learned potential proposed the structures, r²SCAN+rVV10 converged them, and any other method is a single point on those. This sort of step missed our check against measurements. Against 4 measured apparent activation energies, of silanes with silica's OH and of water with Al–CH₃, with zero-point terms added, r²SCAN+rVV10 was off by 0.27 eV on average (31% of their mean size), and too low in 2. On the same structures the error was 0.26 eV (30%) in HSE06-D3(BJ), 0.28 eV (33%) in rev-vdW-DF2, 0.48 eV (56%) in RPBE. Of 5 differences over 0.3 eV between those cases, r²SCAN+rVV10 had the right sign in 3, and was off by 0.45 eV (55%) on average. One reference was measured in supercritical CO₂, and one is our slope through two measured rates. No barrier of a metal precursor, or on a nitride, was checked. As a rough test of energies, one molecule's ligand exchanges in r²SCAN+rVV10 released this share of a whole cycle's measured heat, which includes the film's condensation: 72% for Al₂O₃. These checks, and any counts of repeated searches, are from calculations in our DFT code, another code. On our DFT code's structures for 81 cases, VASP's barriers and energies differed from that code's by a mean 0.016 eV in r²SCAN+rVV10 (1.4% of their mean size), by 0.009 eV or less in HSE06-D3(BJ) and RPBE (under 1%), and by 0.031 eV in rev-vdW-DF2 (3%). In the 38 quickest of 64 cases that were repeated whole, r²SCAN+rVV10's values differed by a median 0.013 eV (1%). But three of those searches ended with another path or site, and had values up to fourfold, or 1.5 eV, apart. RPBE has no dispersion term, so can put a state that dispersion binds, as it does a large adsorbed molecule, far too high. The methods' agreement is therefore also counted without it. A value “on a cluster” is a hybrid's on the slab, corrected to the named method on a cluster that is cut from it, and so isn't independent of that hybrid's."], "members": [{"member": "Et", "r²SCAN+rVV10": 1.83, "CCSD(T) on a cluster": 2.03, "HSE06-D3(BJ)": 1.8, "rev-vdW-DF2": 1.84, "RPBE": 1.65, "ωB97M-V on a cluster": 2.02}, {"member": "Me", "note": "Its own record lists a doubt.", "r²SCAN+rVV10": 1.88, "CCSD(T) on a cluster": 2.1, "HSE06-D3(BJ)": 1.84, "rev-vdW-DF2": 1.86, "RPBE": 1.75, "ωB97M-V on a cluster": 2.07}], "agreement": {"margin": 0.03, "all methods but CCSD(T) on a cluster and RPBE and ωB97M-V on a cluster": {"on_each_member's_sign": {"agree": 2, "disagree": 0}, "on_each_pair's_order": {"agree": 0, "disagree": 0, "too_close_to_tell": 1}}, "all methods": {"on_each_member's_sign": {"agree": 2, "disagree": 0}, "on_each_pair's_order": {"agree": 0, "disagree": 0, "too_close_to_tell": 1}}, "HSE06-D3(BJ) against r²SCAN+rVV10": {"on_each_member's_sign": {"agree": 2, "disagree": 0}, "on_each_pair's_order": {"agree": 1, "disagree": 0}, "mean_difference": -0.035, "mean_absolute_difference_as_percent_of_the_mean_size": 1.9, "mean_absolute_difference_in_changes_between_members_as_percent_of_their_mean_size": 20.0}, "rev-vdW-DF2 against r²SCAN+rVV10": {"on_each_member's_sign": {"agree": 2, "disagree": 0}, "on_each_pair's_order": {"agree": 0, "disagree": 0, "too_close_to_tell": 1}, "mean_difference": -0.005, "mean_absolute_difference_as_percent_of_the_mean_size": 0.8, "mean_absolute_difference_in_changes_between_members_as_percent_of_their_mean_size": 60.0}, "CCSD(T) on a cluster against r²SCAN+rVV10": {"on_each_member's_sign": {"agree": 2, "disagree": 0}, "on_each_pair's_order": {"agree": 1, "disagree": 0}, "mean_difference": 0.21, "mean_absolute_difference_as_percent_of_the_mean_size": 11.3, "mean_absolute_difference_in_changes_between_members_as_percent_of_their_mean_size": 40.0}, "RPBE against r²SCAN+rVV10": {"on_each_member's_sign": {"agree": 2, "disagree": 0}, "on_each_pair's_order": {"agree": 1, "disagree": 0}, "mean_difference": -0.155, "mean_absolute_difference_as_percent_of_the_mean_size": 8.4, "mean_absolute_difference_in_changes_between_members_as_percent_of_their_mean_size": 100.0}, "ωB97M-V on a cluster against r²SCAN+rVV10": {"on_each_member's_sign": {"agree": 2, "disagree": 0}, "on_each_pair's_order": {"agree": 1, "disagree": 0}, "mean_difference": 0.19, "mean_absolute_difference_as_percent_of_the_mean_size": 10.2, "mean_absolute_difference_in_changes_between_members_as_percent_of_their_mean_size": 0.0}}}, {"quantity": "the saddle's energy from the gas, in eV", "methods_and_checks": ["Plane-wave PAW DFT on slabs in VASP 6.6.1, with no zero-point terms. A learned potential proposed the structures, r²SCAN+rVV10 converged them, and any other method is a single point on those. This sort of step missed our check against measurements. Against 4 measured apparent activation energies, of silanes with silica's OH and of water with Al–CH₃, with zero-point terms added, r²SCAN+rVV10 was off by 0.27 eV on average (31% of their mean size), and too low in 2. On the same structures the error was 0.26 eV (30%) in HSE06-D3(BJ), 0.28 eV (33%) in rev-vdW-DF2, 0.48 eV (56%) in RPBE. Of 5 differences over 0.3 eV between those cases, r²SCAN+rVV10 had the right sign in 3, and was off by 0.45 eV (55%) on average. One reference was measured in supercritical CO₂, and one is our slope through two measured rates. No barrier of a metal precursor, or on a nitride, was checked. As a rough test of energies, one molecule's ligand exchanges in r²SCAN+rVV10 released this share of a whole cycle's measured heat, which includes the film's condensation: 72% for Al₂O₃. These checks, and any counts of repeated searches, are from calculations in our DFT code, another code. On our DFT code's structures for 81 cases, VASP's barriers and energies differed from that code's by a mean 0.016 eV in r²SCAN+rVV10 (1.4% of their mean size), by 0.009 eV or less in HSE06-D3(BJ) and RPBE (under 1%), and by 0.031 eV in rev-vdW-DF2 (3%). In the 38 quickest of 64 cases that were repeated whole, r²SCAN+rVV10's values differed by a median 0.013 eV (1%). But three of those searches ended with another path or site, and had values up to fourfold, or 1.5 eV, apart. RPBE has no dispersion term, so can put a state that dispersion binds, as it does a large adsorbed molecule, far too high. The methods' agreement is therefore also counted without it. A value “on a cluster” is a hybrid's on the slab, corrected to the named method on a cluster that is cut from it, and so isn't independent of that hybrid's."], "members": [{"member": "Et", "r²SCAN+rVV10": 1.75, "CCSD(T) on a cluster": 1.95, "HSE06-D3(BJ)": 1.71, "rev-vdW-DF2": 1.76, "RPBE": 1.65, "ωB97M-V on a cluster": 1.93}, {"member": "Me", "note": "Its own record lists a doubt.", "r²SCAN+rVV10": 1.8, "CCSD(T) on a cluster": 2.02, "HSE06-D3(BJ)": 1.76, "rev-vdW-DF2": 1.79, "RPBE": 1.75, "ωB97M-V on a cluster": 1.99}], "agreement": {"margin": 0.03, "all methods but CCSD(T) on a cluster and RPBE and ωB97M-V on a cluster": {"on_each_member's_sign": {"agree": 2, "disagree": 0}, "on_each_pair's_order": {"agree": 0, "disagree": 0, "too_close_to_tell": 1}}, "all methods": {"on_each_member's_sign": {"agree": 2, "disagree": 0}, "on_each_pair's_order": {"agree": 0, "disagree": 0, "too_close_to_tell": 1}}, "HSE06-D3(BJ) against r²SCAN+rVV10": {"on_each_member's_sign": {"agree": 2, "disagree": 0}, "on_each_pair's_order": {"agree": 1, "disagree": 0}, "mean_difference": -0.04, "mean_absolute_difference_as_percent_of_the_mean_size": 2.3, "mean_absolute_difference_in_changes_between_members_as_percent_of_their_mean_size": 0.0}, "rev-vdW-DF2 against r²SCAN+rVV10": {"on_each_member's_sign": {"agree": 2, "disagree": 0}, "on_each_pair's_order": {"agree": 0, "disagree": 0, "too_close_to_tell": 1}, "mean_difference": 0.0, "mean_absolute_difference_as_percent_of_the_mean_size": 0.6, "mean_absolute_difference_in_changes_between_members_as_percent_of_their_mean_size": 40.0}, "CCSD(T) on a cluster against r²SCAN+rVV10": {"on_each_member's_sign": {"agree": 2, "disagree": 0}, "on_each_pair's_order": {"agree": 1, "disagree": 0}, "mean_difference": 0.21, "mean_absolute_difference_as_percent_of_the_mean_size": 11.8, "mean_absolute_difference_in_changes_between_members_as_percent_of_their_mean_size": 40.0}, "RPBE against r²SCAN+rVV10": {"on_each_member's_sign": {"agree": 2, "disagree": 0}, "on_each_pair's_order": {"agree": 1, "disagree": 0}, "mean_difference": -0.075, "mean_absolute_difference_as_percent_of_the_mean_size": 4.2, "mean_absolute_difference_in_changes_between_members_as_percent_of_their_mean_size": 100.0}, "ωB97M-V on a cluster against r²SCAN+rVV10": {"on_each_member's_sign": {"agree": 2, "disagree": 0}, "on_each_pair's_order": {"agree": 1, "disagree": 0}, "mean_difference": 0.185, "mean_absolute_difference_as_percent_of_the_mean_size": 10.4, "mean_absolute_difference_in_changes_between_members_as_percent_of_their_mean_size": 20.0}}}, {"quantity": "the adsorption energy, in eV", "methods_and_checks": ["Plane-wave PAW DFT on slabs in VASP 6.6.1, with no zero-point terms. A learned potential proposed the structures, r²SCAN+rVV10 converged them, and any other method is a single point on those. This sort of step missed our check against measurements. Against 4 measured apparent activation energies, of silanes with silica's OH and of water with Al–CH₃, with zero-point terms added, r²SCAN+rVV10 was off by 0.27 eV on average (31% of their mean size), and too low in 2. On the same structures the error was 0.26 eV (30%) in HSE06-D3(BJ), 0.28 eV (33%) in rev-vdW-DF2, 0.48 eV (56%) in RPBE. Of 5 differences over 0.3 eV between those cases, r²SCAN+rVV10 had the right sign in 3, and was off by 0.45 eV (55%) on average. One reference was measured in supercritical CO₂, and one is our slope through two measured rates. No barrier of a metal precursor, or on a nitride, was checked. As a rough test of energies, one molecule's ligand exchanges in r²SCAN+rVV10 released this share of a whole cycle's measured heat, which includes the film's condensation: 72% for Al₂O₃. These checks, and any counts of repeated searches, are from calculations in our DFT code, another code. On our DFT code's structures for 81 cases, VASP's barriers and energies differed from that code's by a mean 0.016 eV in r²SCAN+rVV10 (1.4% of their mean size), by 0.009 eV or less in HSE06-D3(BJ) and RPBE (under 1%), and by 0.031 eV in rev-vdW-DF2 (3%). In the 38 quickest of 64 cases that were repeated whole, r²SCAN+rVV10's values differed by a median 0.013 eV (1%). But three of those searches ended with another path or site, and had values up to fourfold, or 1.5 eV, apart. RPBE has no dispersion term, so can put a state that dispersion binds, as it does a large adsorbed molecule, far too high. The methods' agreement is therefore also counted without it. A value “on a cluster” is a hybrid's on the slab, corrected to the named method on a cluster that is cut from it, and so isn't independent of that hybrid's."], "members": [{"member": "Et", "r²SCAN+rVV10": -0.08, "CCSD(T) on a cluster": -0.08, "HSE06-D3(BJ)": -0.09, "rev-vdW-DF2": -0.08, "RPBE": 0.04, "ωB97M-V on a cluster": -0.08}, {"member": "Me", "note": "Its own record lists a doubt.", "r²SCAN+rVV10": -0.07, "CCSD(T) on a cluster": -0.07, "HSE06-D3(BJ)": -0.08, "rev-vdW-DF2": -0.07, "RPBE": 0.05, "ωB97M-V on a cluster": -0.08}], "agreement": {"margin": 0.03, "all methods but CCSD(T) on a cluster and RPBE and ωB97M-V on a cluster": {"on_each_member's_sign": {"agree": 2, "disagree": 0}, "on_each_pair's_order": {"agree": 0, "disagree": 0, "too_close_to_tell": 1}}, "all methods": {"on_each_member's_sign": {"agree": 0, "disagree": 2}, "on_each_pair's_order": {"agree": 0, "disagree": 0, "too_close_to_tell": 1}}, "HSE06-D3(BJ) against r²SCAN+rVV10": {"on_each_member's_sign": {"agree": 2, "disagree": 0}, "on_each_pair's_order": {"agree": 0, "disagree": 0, "too_close_to_tell": 1}, "mean_difference": -0.01, "mean_absolute_difference_as_percent_of_the_mean_size": 13.3, "mean_absolute_difference_in_changes_between_members_as_percent_of_their_mean_size": null}, "rev-vdW-DF2 against r²SCAN+rVV10": {"on_each_member's_sign": {"agree": 2, "disagree": 0}, "on_each_pair's_order": {"agree": 0, "disagree": 0, "too_close_to_tell": 1}, "mean_difference": 0.0, "mean_absolute_difference_as_percent_of_the_mean_size": 0.0, "mean_absolute_difference_in_changes_between_members_as_percent_of_their_mean_size": null}, "CCSD(T) on a cluster against r²SCAN+rVV10": {"on_each_member's_sign": {"agree": 2, "disagree": 0}, "on_each_pair's_order": {"agree": 0, "disagree": 0, "too_close_to_tell": 1}, "mean_difference": 0.0, "mean_absolute_difference_as_percent_of_the_mean_size": 0.0, "mean_absolute_difference_in_changes_between_members_as_percent_of_their_mean_size": null}, "RPBE against r²SCAN+rVV10": {"on_each_member's_sign": {"agree": 0, "disagree": 2}, "on_each_pair's_order": {"agree": 0, "disagree": 0, "too_close_to_tell": 1}, "mean_difference": 0.12, "mean_absolute_difference_as_percent_of_the_mean_size": 160.0, "mean_absolute_difference_in_changes_between_members_as_percent_of_their_mean_size": null}, "ωB97M-V on a cluster against r²SCAN+rVV10": {"on_each_member's_sign": {"agree": 2, "disagree": 0}, "on_each_pair's_order": {"agree": 0, "disagree": 0, "too_close_to_tell": 1}, "mean_difference": -0.005, "mean_absolute_difference_as_percent_of_the_mean_size": 6.7, "mean_absolute_difference_in_changes_between_members_as_percent_of_their_mean_size": null}}}, {"quantity": "the reaction energy, in eV", "methods_and_checks": ["Plane-wave PAW DFT on slabs in VASP 6.6.1, with no zero-point terms. A learned potential proposed the structures, r²SCAN+rVV10 converged them, and any other method is a single point on those. This sort of step missed our check against measurements. Against 4 measured apparent activation energies, of silanes with silica's OH and of water with Al–CH₃, with zero-point terms added, r²SCAN+rVV10 was off by 0.27 eV on average (31% of their mean size), and too low in 2. On the same structures the error was 0.26 eV (30%) in HSE06-D3(BJ), 0.28 eV (33%) in rev-vdW-DF2, 0.48 eV (56%) in RPBE. Of 5 differences over 0.3 eV between those cases, r²SCAN+rVV10 had the right sign in 3, and was off by 0.45 eV (55%) on average. One reference was measured in supercritical CO₂, and one is our slope through two measured rates. No barrier of a metal precursor, or on a nitride, was checked. As a rough test of energies, one molecule's ligand exchanges in r²SCAN+rVV10 released this share of a whole cycle's measured heat, which includes the film's condensation: 72% for Al₂O₃. These checks, and any counts of repeated searches, are from calculations in our DFT code, another code. On our DFT code's structures for 81 cases, VASP's barriers and energies differed from that code's by a mean 0.016 eV in r²SCAN+rVV10 (1.4% of their mean size), by 0.009 eV or less in HSE06-D3(BJ) and RPBE (under 1%), and by 0.031 eV in rev-vdW-DF2 (3%). In the 38 quickest of 64 cases that were repeated whole, r²SCAN+rVV10's values differed by a median 0.013 eV (1%). But three of those searches ended with another path or site, and had values up to fourfold, or 1.5 eV, apart. RPBE has no dispersion term, so can put a state that dispersion binds, as it does a large adsorbed molecule, far too high. The methods' agreement is therefore also counted without it. A value “on a cluster” is a hybrid's on the slab, corrected to the named method on a cluster that is cut from it, and so isn't independent of that hybrid's."], "members": [{"member": "Et", "r²SCAN+rVV10": -0.38, "CCSD(T) on a cluster": -0.39, "HSE06-D3(BJ)": -0.43, "rev-vdW-DF2": -0.32, "RPBE": -0.77, "ωB97M-V on a cluster": -0.42}, {"member": "Me", "note": "Its own record lists a doubt.", "r²SCAN+rVV10": -0.35, "CCSD(T) on a cluster": -0.37, "HSE06-D3(BJ)": -0.41, "rev-vdW-DF2": -0.31, "RPBE": -0.59, "ωB97M-V on a cluster": -0.4}], "agreement": {"margin": 0.03, "all methods but CCSD(T) on a cluster and RPBE and ωB97M-V on a cluster": {"on_each_member's_sign": {"agree": 2, "disagree": 0}, "on_each_pair's_order": {"agree": 0, "disagree": 0, "too_close_to_tell": 1}}, "all methods": {"on_each_member's_sign": {"agree": 2, "disagree": 0}, "on_each_pair's_order": {"agree": 0, "disagree": 0, "too_close_to_tell": 1}}, "HSE06-D3(BJ) against r²SCAN+rVV10": {"on_each_member's_sign": {"agree": 2, "disagree": 0}, "on_each_pair's_order": {"agree": 0, "disagree": 0, "too_close_to_tell": 1}, "mean_difference": -0.055, "mean_absolute_difference_as_percent_of_the_mean_size": 15.1, "mean_absolute_difference_in_changes_between_members_as_percent_of_their_mean_size": 33.3}, "rev-vdW-DF2 against r²SCAN+rVV10": {"on_each_member's_sign": {"agree": 2, "disagree": 0}, "on_each_pair's_order": {"agree": 0, "disagree": 0, "too_close_to_tell": 1}, "mean_difference": 0.05, "mean_absolute_difference_as_percent_of_the_mean_size": 13.7, "mean_absolute_difference_in_changes_between_members_as_percent_of_their_mean_size": 66.7}, "CCSD(T) on a cluster against r²SCAN+rVV10": {"on_each_member's_sign": {"agree": 2, "disagree": 0}, "on_each_pair's_order": {"agree": 0, "disagree": 0, "too_close_to_tell": 1}, "mean_difference": -0.015, "mean_absolute_difference_as_percent_of_the_mean_size": 4.1, "mean_absolute_difference_in_changes_between_members_as_percent_of_their_mean_size": 33.3}, "RPBE against r²SCAN+rVV10": {"on_each_member's_sign": {"agree": 2, "disagree": 0}, "on_each_pair's_order": {"agree": 0, "disagree": 0, "too_close_to_tell": 1}, "mean_difference": -0.315, "mean_absolute_difference_as_percent_of_the_mean_size": 86.3, "mean_absolute_difference_in_changes_between_members_as_percent_of_their_mean_size": 500.0}, "ωB97M-V on a cluster against r²SCAN+rVV10": {"on_each_member's_sign": {"agree": 2, "disagree": 0}, "on_each_pair's_order": {"agree": 0, "disagree": 0, "too_close_to_tell": 1}, "mean_difference": -0.045, "mean_absolute_difference_as_percent_of_the_mean_size": 12.3, "mean_absolute_difference_in_changes_between_members_as_percent_of_their_mean_size": 33.3}}}]}